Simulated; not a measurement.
{"formula": "Ag2MgCl5", "space_group": "C2/m", "property": "orbital make-up of the electronic states", "method": {"name": "r²SCAN+rVV10, with Löwdin's projections of the states", "program": "our DFT code", "known_error": "In our tests on 61 crystals, our DFT code and VASP agreed within 0.05 eV on a centre and 1 point on a share nine times in ten, but another choice of orbitals often changes a share by 10 to 60% of itself, and typically moves a centre by 0.1 eV, or by 0.3 for an early metal's d and 0.7 for a metal's p."}, "notes": ["Our DFT code projects the states on free atoms' orbitals, made orthogonal by Löwdin's method, and our own script averages over energy, so counts and shares are approximate.", "A shell's centre is the mean energy of the middle 80% of its filled states, over all its element's atoms, and its marks are the means around their 10% and 90% points. Its count includes its share of the bonds, so a formally empty shell has one too.", "Energies are from the Fermi level, and states are counted down to −12 eV, or −17 for Cl 3p. A shell may have gaps between its marks, so its centre is a mean and needn't be a level. Weight in a distant band can pull a mark far out, and the centre too.", "Densities of states are of both spins, and are converged to about 5%, except beside narrow peaks and in dips. Those at the Fermi level are averaged over about 0.1 eV, so beside a steep edge they take in its tail.", "The rest of the states lies in shells that aren't named, such as most elements' outer s, or in no orbital, as between the atoms. Most metals' empty p shells aren't projected on, so their neighbours' counts and shares take in part of that weight."], "caution": "The crystal's structure or ground state is in some doubt; see the notes after the results.", "structure": {"cell": {"a": 9.634, "b": 8.669, "c": 5.042, "beta": 118.18}, "sites": [["Ag", "4e", 0.25, 0.25, 0], ["Mg", "2c", 0, 0, 0.5], ["Cl", "2a", 0, 0, 0], ["Cl", "4h", 0, 0.2829, 0.5], ["Cl", "4i", 0.2913, 0, 0.797]], "relaxed_in": "r²SCAN+rVV10", "starting_structure": "a calculated one from the Alexandria database"}, "values": {"filled_shells": {"Ag 4d": {"electrons_per_atom": 9.7, "centre_eV": -2.98, "lower_mark_eV": -4.7, "upper_mark_eV": -1.4}, "Cl 3p": {"electrons_per_atom": 5.6, "centre_eV": -2.77, "lower_mark_eV": -4.8, "upper_mark_eV": -1.1}}, "states_at_the_fermi_level_per_eV_per_atom": 0.33, "mean_states_per_eV_per_atom_in_ranges_from_the_fermi_level": {"−1.5 to 0 eV": 0.61, "−0.3 to 0 eV": 0.38, "0 to 0.3 eV": 0.24, "0 to 1.5 eV": 0.084}, "shares_at_the_fermi_level_percent": {"Cl 3p": 58, "Ag 4d": 39, "the rest": 3}, "states_at_the_fermi_level_per_eV_per_atom_of_its_element": {"Ag 4d": 0.52, "Cl 3p": 0.31}}, "ground_state": {"method": "r²SCAN+rVV10", "program": "our DFT code", "energy_above_hull_meV_per_atom": 70, "magnetic_order": "none"}, "notes_on_the_results": {"notes": ["Within 1.5 eV of the Fermi level the density of states, per eV and atom and averaged over about 0.1 eV, is highest (1.43) at −1.45 eV. Within 1.5 eV of the Fermi level it is lowest (0.000) at the upper end of that range.", "The remaining notes are on the crystal's structure and ground state.", "The crystal's relaxation began in space group Cm with 8 atoms in the primitive cell, and ended within 0.03 Å of the higher symmetry of space group C2/m.", "By the formula's charges, there are holes on its Ag or its anions, which r²SCAN+rVV10 may spread too far. So the real crystal may have moments or a gap, as most other salts with such holes do in our calculations."]}, "run_times": {"this_property": ["Our DFT code, r²SCAN+rVV10 single point with density of states (8 atoms, 288 k-points, 1,815-point k-mesh for the density of states): 63 s on 16 vCPUs (Intel Xeon)."]}}